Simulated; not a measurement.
{"property": "how strain changes a hop's barrier", "host": "zinc-blende GaP", "formula": "GaP", "defect": "an interstitial Au", "symbol": "Au_i", "method": "Plane-wave PAW DFT, in a supercell of 256 sites with one k-point away from Γ, Gaussian smearing of 0.01 eV and no symmetry, at 0 K and without vibrations, dispersion or spin–orbit coupling. The starts are the lowest form and the highest saddle of the lowest path for long-range travel that a search with elastic bands had found in r²SCAN, without strain and with an older build. r²SCAN relaxed the atoms to 0.005 eV/Å without strain, and to 0.01 at each strain of the series. The saddle, to twice those forces, came from a minimum-mode search that tested its curvature and order once but not its ends, and was mostly followed by relaxations across that mode and our own Newton steps along it. HSE06 and PBEsol each moved the atoms again, without strain. Each method has its own lattice and elastic constants, and its cutoff's middle is 450 eV in r²SCAN, 390 eV in HSE06 and 390 eV in PBEsol. Each relaxed cell was searched for lower electronic states. A strained one starts from the unstrained structure and magnetic order, so another form may come lower under strain. Dipoles come from the stress less the perfect supercell's, averaged over the defect's own symmetry. Charged formation energies have Kumagai and Oba's correction, with r²SCAN's static permittivity and its slope in the strain. Their dipoles take the band edge's own slope, in place of the program's estimated offset. A barrier is a plain difference of energies.", "known_error": "This kind missed its check against measurements. The main methods missed five measured migration volumes, all small, by 93% of their mean size on average. Only one was in a host with a gap, germanium, where r²SCAN has the right sign but over twice the size. No saddle's anisotropy was checked. A migration volume can depend on the supercell's size, mostly in oxides and Ge. In r²SCAN a larger supercell changed 13 of 77 migration volumes by over 10% and 0.5 Å³, with a median of 19% among those. Ten of them were among the 32 in oxides, and two among the five in Ge.", "definitions": "Strain and stress are positive in tension. The conventional cell's a lies along x and its b in the plane of x and y, and tensors are listed as xx, yy, zz, yz, xz and xy. The elastic dipole is minus the formation energy's slope in the strain, with the atoms' chemical potentials fixed. The relaxation volume is that energy's slope in the pressure, where 1 Å³ is 6.24 meV/GPa. It's the crystal's change of volume at a fixed number of sites. An atom's listed neighbours are only its nearest, and may leave out bonds that are over about a tenth longer. A charged defect's values depend on where its electrons go, and have the Fermi level tied to the valence band's top unless they name the conduction band. Where a strain splits either edge, dipoles and slopes take its mean. The barrier is the saddle's energy over the lowest form's, which needn't lie beside it, and leaves out the defect's formation. The migration dipole is the saddle's less the mean over the lowest form's orientations, and a positive migration volume means that pressure raises the barrier. Under biaxial strain the crystal is a film on the named plane with a free face, and under uniaxial stress a bar along the named direction with free sides, both by linear elasticity. Slopes are for the printed orientation under each equivalent plane or direction. The series takes at each sign the one that lowers the energy most, as if the defect could turn, and does so for the form and the saddle separately, so it gives the easiest copy of this hop, which needn't be enough for long-range travel. The barrier's slopes hold only while a strain splits the lowest form's orientations by less than kT.", "notes": ["Another form lay within 0.15 eV of the lowest, and could fall below it under strain.", "Another path's top lay within 0.15 eV of this saddle, and could come lower under strain.", "This charge needn't be the stable one at a given Fermi level.", "At a biaxial strain of -2% in r²SCAN, the saddle may have changed its form, as an atom moved 0.35 Å."], "host_crystal": {"space_group": "F-43m", "a_b_c_Å": {"r²SCAN": [5.452, 5.452, 5.452], "HSE06": [5.465, 5.465, 5.465], "PBEsol": [5.438, 5.438, 5.438]}, "volume_per_atom_Å3": {"r²SCAN": 20.26, "HSE06": 20.4, "PBEsol": 20.1}, "bulk_modulus_GPa": {"r²SCAN": 88, "HSE06": 88, "PBEsol": 85}, "elastic_constants_in_r²SCAN_GPa": {"C11": 142, "C12": 61, "C44": 73}, "band_gap_eV": {"r²SCAN": 1.85, "HSE06": 2.27, "PBEsol": 1.46}, "gap_under_pressure_meV_per_GPa": {"r²SCAN": -19.1, "HSE06": -20.1, "PBEsol": -21.1}}, "lowest_form": {"charge": -1, "net_spin_μB": 0, "structure_in_r²SCAN": {"point_group_within_0.04_Å": "m", "in_words": "One Au lies between the sites, with 2 P at 2.27 to 2.32 Å and 1 Ga at 2.49 Å. One Ga lies between the sites, with 2 P at 2.41 Å, 1 Au at 2.49 Å, 1 Ga at 2.67 Å, 1 P at 2.76 Å and 2 Ga at 2.82 Å. A site of Ga, which in the perfect crystal has 4 neighbours at a mean 2.36 Å, is empty, with 2 P at 2.50 Å and 2 P at 2.70 to 2.81 Å from its middle. The host's other largest moves are P by 0.45 Å and P by 0.35 Å.", "nearest_atoms_Å": ["Ga 1.03 0.61 0.61", "Au -1.07 -0.34 -0.34", "P -1.55 -1.91 -1.91", "P -1.56 1.27 1.27", "P 1.51 1.17 -1.69", "P 1.51 -1.69 1.17", "Ga 0.20 2.40 2.40", "Ga 2.86 2.55 -0.32", "Ga 2.86 -0.32 2.55"]}, "Bader_charges_and_volumes_in_r²SCAN": "Au -0.30 e and 24.5 Å³; Ga +0.47 e and 15.1 Å³; the perfect host's Ga +0.92 e and 14.7 Å³; the perfect host's P -0.92 e and 25.8 Å³", "elastic_dipole_eV": {"r²SCAN": [15.4, 11.4, 11.4, 1.6, 2.3, 2.3], "HSE06": [15.1, 11.4, 11.4, 1.4, 2.3, 2.3], "PBEsol": [13.0, 10.2, 10.2, 1.3, 1.9, 1.9]}, "relaxation_volume_Å3": {"r²SCAN": 23.3, "HSE06": 23.1, "PBEsol": 21.0}, "relaxation_volume_with_the_Fermi_level_at_the_conduction_band_Å3": {"r²SCAN": 26.4, "HSE06": 26.3, "PBEsol": 24.4}}, "saddle": {"charge": -1, "net_spin_μB": 0, "structure_in_r²SCAN": {"point_group_within_0.04_Å": "1", "in_words": "One Au lies between the sites, with 1 P at 2.38 Å, 3 Ga at 2.43 to 2.59 Å, 1 P at 2.62 Å and 1 P at 2.78 Å. One Ga has 3 P at 2.29 to 2.41 Å and 1 Au at 2.43 Å, and lies 0.81 Å from a site of Ga, which in the perfect crystal has 4 neighbours at a mean 2.36 Å. The host's other largest moves are P by 0.44 Å.", "nearest_atoms_Å": ["Ga -1.00 0.09 0.68", "Au 1.00 -0.09 -0.68", "P -1.95 1.95 1.63", "P -2.01 -0.95 -1.16", "P 1.06 2.18 -1.41", "P 0.84 -1.01 1.77", "Ga 2.36 0.63 -2.74", "Ga 2.17 -2.24 0.17", "P 3.62 -0.84 -1.21"]}, "Bader_charges_and_volumes_in_r²SCAN": "Au -0.50 e and 22.2 Å³; Ga +0.81 e and 15.3 Å³", "elastic_dipole_eV": {"r²SCAN": [10.6, 14.5, 10.2, -4.0, -4.6, 2.9], "HSE06": [10.3, 14.3, 9.9, -3.8, -4.7, 3.0], "PBEsol": [9.4, 13.3, 8.8, -3.0, -4.1, 1.7]}, "relaxation_volume_Å3": {"r²SCAN": 21.5, "HSE06": 21.0, "PBEsol": 19.8}, "relaxation_volume_with_the_Fermi_level_at_the_conduction_band_Å3": {"r²SCAN": 24.6, "HSE06": 24.2, "PBEsol": 23.2}}, "hop": {"largest_moves_between_its_ends": "Au by (0.6, -1.1, -0.9) Å and Ga by (0.8, 1.0, -0.8) Å", "barrier_eV": {"r²SCAN": 1.09, "HSE06": 1.21, "PBEsol": 0.93}, "migration_dipole_eV": {"r²SCAN": [-2.1, 1.7, -2.5, -4.0, -4.6, 2.9], "HSE06": [-2.3, 1.6, -2.7, -3.8, -4.7, 3.0], "PBEsol": [-1.7, 2.2, -2.4, -3.0, -4.1, 1.7]}, "migration_volume_Å3": {"r²SCAN": -1.8, "HSE06": -2.1, "PBEsol": -1.2}, "slopes_of_the_barrier": {"meV_per_%_of_biaxial_strain": {"(0 0 1)": {"r²SCAN": -18, "HSE06": -16, "PBEsol": -25}, "(0 1 0)": {"r²SCAN": 61, "HSE06": 65, "PBEsol": 60}, "(1 0 0)": {"r²SCAN": -10, "HSE06": -9, "PBEsol": -13}}, "meV_per_%_of_strain_under_uniaxial_stress": {"[1 1 0]": {"r²SCAN": -38, "HSE06": -38, "PBEsol": -30}, "[1 -1 0]": {"r²SCAN": 21, "HSE06": 22, "PBEsol": 5}, "[1 0 -1]": {"r²SCAN": -17, "HSE06": -16, "PBEsol": -13}, "[0 1 1]": {"r²SCAN": 36, "HSE06": 34, "PBEsol": 24}, "[0 1 -1]": {"r²SCAN": -46, "HSE06": -43, "PBEsol": -37}, "[1 0 1]": {"r²SCAN": 77, "HSE06": 79, "PBEsol": 72}}}, "classical_rates_with_an_assumed_prefactor_of_1e13_per_s": {"at_400_°C": {"log10_of_hops_per_s": {"r²SCAN": 4.9, "HSE06": 3.9, "PBEsol": 6.0}, "factor_at_1_GPa_of_pressure": {"r²SCAN": 1.2, "HSE06": 1.3, "PBEsol": 1.1}, "range_of_the_methods_in_decades": 2.1}}}, "agreement_of_the_methods": "Each of the defect's volumes and slopes has 3 methods. Of the 14 that aren't close to zero, they agree on every sign, and their range is a median 21% of the largest size.", "series_in_r²SCAN": {"hydrostatic_pressure": {"volume_change_%": [-1.5, 0.0, 1.5], "pressure_GPa": [1.36, 0.0, -1.27], "lowest_form": {"mean_distance_from_Au_to_its_2_nearest_P_Å": [2.295, 2.298, 2.302]}, "saddle": {"mean_distance_from_Au_to_its_2_nearest_P_Å": [2.497, 2.503, 2.507]}, "barrier_eV": [1.071, 1.086, 1.1]}, "biaxial_strain_on_(0 0 1)_unless_another_is_named": {"strain_%": [-2.0, -1.0, 0.0, 1.0, 2.0], "stress_GPa": [-3.24, -1.57, 0.0, 1.46, 2.83], "volume_change_per_unit_strain": 1.15, "lowest_form": {"plane": ["(1 0 0)", "(1 0 0)", null, "(0 0 1)", "(0 0 1)"], "mean_distance_from_Au_to_its_2_nearest_P_Å": [2.286, 2.292, 2.298, 2.299, 2.301]}, "saddle": {"plane": ["(0 1 0)", "(0 1 0)", null, "(0 0 1)", "(0 0 1)"], "mean_distance_from_Au_to_its_2_nearest_P_Å": [2.541, 2.513, 2.503, 2.499, 2.5]}, "barrier_eV": [1.075, 1.07, 1.086, 1.086, 1.075]}, "uniaxial_stress_along_[1 1 0]_unless_another_is_named": {"strain_%": [-1.0, 0.0, 1.0], "stress_GPa": [-1.52, 0.0, 1.45], "volume_change_per_unit_strain": 0.56, "lowest_form": {"direction": ["[0 1 -1]", null, "[1 1 0]"], "mean_distance_from_Au_to_its_2_nearest_P_Å": [2.298, 2.298, 2.299]}, "saddle": {"direction": ["[1 0 1]", null, "[0 1 -1]"], "mean_distance_from_Au_to_its_2_nearest_P_Å": [2.503, 2.503, 2.519]}, "barrier_eV": [1.05, 1.086, 1.066]}}, "run_times": ["r²SCAN relaxation and search for lower states of the perfect supercell, in the DFT code (256 atoms): 176 s on 32 vCPUs (AMD EPYC).", "r²SCAN relaxation and search for lower states, in the DFT code (257 atoms): 365 s on 32 vCPUs (Intel Xeon 6975P-C).", "r²SCAN relaxations and searches for lower states under strain of the perfect supercell, in the DFT code, 7 runs (256 atoms): 272 to 649 s each on 32 vCPUs (AMD EPYC).", "r²SCAN relaxations and searches for lower states under strain, in the DFT code (257 atoms): 3,063 s on 32 vCPUs (AMD EPYC 9755).", "r²SCAN saddle search and search for lower states, in the DFT code (257 atoms): 1,607 s on 32 vCPUs (Intel Xeon 6975P-C).", "r²SCAN saddle searches and searches for lower states under strain, in the DFT code (257 atoms): 5,194 s on 32 vCPUs (Intel Xeon 6975P-C).", "HSE06 relaxation and search for lower states of the perfect supercell, in the DFT code (256 atoms): 56 s on one H200.", "HSE06 relaxation and search for lower states, in the DFT code (257 atoms): 66 s on one H100.", "HSE06 saddle search and search for lower states, in the DFT code (257 atoms): 110 s on one H100.", "PBEsol relaxation and search for lower states of the perfect supercell, in the DFT code (256 atoms): 196 s on 16 vCPUs (AMD EPYC).", "PBEsol relaxation and search for lower states, in the DFT code (257 atoms): 350 s on 16 vCPUs (Intel Xeon 6975P-C).", "PBEsol saddle search and search for lower states, in the DFT code (257 atoms): 461 s on 16 vCPUs (Intel Xeon 6975P-C)."]}